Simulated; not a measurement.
{"formula": "Ba2InGa", "space_group": "Amm2", "property": "optical response and colour of a metal", "method": {"name": "r²SCAN", "program": "dft", "known_error": "In our tests on 21 metals, its reflectance near 633 nm missed the measured one by 4 percentage points in the median, but by 19 to 28 in copper, TiN and AuAl₂, and in an earlier test by 38 in VN."}, "notes": ["The spectrum is that of independent particles, without local fields or spin–orbit coupling. The free electrons' damping isn't calculated, but taken as 0.1 eV. The transitions between bands are smeared by 0.1 eV, and their lifetimes, which would smooth peaks and dips, are left out.", "A reflectance is a flat surface's at normal incidence, and the colour is that of its mirror reflection in daylight. They and ε are means over polarisations. The film is free-standing and has that mean ε, and the sunlight is AM1.5G. The sphere is far smaller than the wavelength, and a value for a range is a mean over photon energy. The dip is the lowest clear local minimum from 390 to 750 nm, and its place is only rough.", "The lowest plasmon is taken as the first energy at which ε₁ rises through zero with an ε₂ under 2, or under 5 if that zero is sharp. The strongest peak of energy loss can lie far higher. Over 8 eV ε₁ often grazes zero, so the plasmon can be many eV wide, and another zero could have counted. Its energy hasn't been tested against measurement."], "structure": {"cell": {"a": 7.941, "b": 5.289, "c": 14.359}, "sites": [["Ba", "2a", 0, 0, 0], ["Ba", "2a", 0, 0, 0.2859], ["Ba", "2b", 0.5, 0, 0.1341], ["Ba", "2b", 0.5, 0, 0.4288], ["In", "4c", 0.317, 0, 0.7925], ["Ga", "4c", 0.1625, 0, 0.6231]], "relaxed_in": "r²SCAN", "starting_structure": "a calculated one from the Alexandria database"}, "values": {"unscreened_plasma_energy_of_free_electrons_eV": 1.64, "least_unscreened_plasma_energy_over_polarisations_eV": 1.3, "polarisation_of_plasmon_and_onset": "along a", "lowest_plasmon_eV": 9.21, "interband_onset_eV": null, "reflectance_percent": {"450 nm": 43, "550 nm": 46, "633 nm": 47, "650 nm": 48}, "permittivity_at_633_nm": {"ε1": 0.31, "ε2": 13}, "dip_in_reflectance": {"wavelength_nm": 420, "reflectance_percent": 39}, "interband_ε2": {"0.5 eV": 37, "0.75 eV": 34, "1 eV": 19, "1.25 eV": 17, "1.5 eV": 21, "2 eV": 13, "3 eV": 9.4, "5 eV": 5.0}, "colour_CIELAB": {"L*": 73, "a*": -3, "b*": 3, "C*": 4}, "sunlight_absorbed_by_an_opaque_piece_percent": 51, "daylight_through_a_10_nm_film_percent": 34, "width_of_hyperbolic_range_eV": 0.0, "absorption_of_a_small_sphere_in_water_um2_per_um3": {"400 to 700 nm": 21, "700 to 1350 nm": 6.7}, "mean_interband_ε2_from_800_to_2500_nm": 24}, "ground_state": {"method": "r²SCAN", "program": "dft", "energy_above_hull_meV_per_atom": 72, "magnetic_order": "none"}, "notes_on_the_results": {"notes": ["The free electrons' plasma energy is 1.64 eV (2.0 along a, 1.3 along b and 1.5 along c). The plasmon is given for light polarised along a, where the crystal conducts best. That polarisation's ε₁ first rises through zero at 0.36 eV, but with an ε₂ of 57 that is too damped to count as a plasmon. The lowest zero that is sharp, or has little loss, is the plasmon at 9.21 eV.", "For light polarised along a, the ε₂ of the transitions between bands is already over 1 at 0.3 eV, the lowest energy that is looked at, so no onset is given. A clear window, in which it stays under 1 just above the plasmon, is looked for only where the plasmon lies under 5 eV.", "At 633 nm, by axis, ε is −2.0 + 9.4i along a, 3.0 + 13i along b and −0.12 + 18i along c. Depending on the polarisation, it reflects 46% along a, 43% along b and 52% along c, a contrast of 9 points.", "The absorption of a small sphere of it in water has no strong, clear peak between 0.5 and 5 eV, but rises to 105 μm² per μm³ by 5 eV. The sphere's plasmon needs ε₁ near −3.5 and a small ε₂.", "From 1.49 eV to 3.87 eV, ε₁ is negative for one polarisation and positive for another, and that is the widest of several such stretches. But to count as hyperbolic it has to be larger in size than ε₂ in both, and no such range is 0.05 eV wide. Within that stretch it comes nearest at 3.36 eV, where ε is −3.4 + 10i along a, 2.8 + 7.8i along b and −6.0 + 8.8i along c."]}, "run_times": {"this_property": ["r²SCAN single point with independent-particle optics (8 atoms, 192 k-points, 96-point k-mesh for the optics, 147 bands, k·p interpolation between the k-points): 2.2 min on 4 vCPUs (AMD EPYC)."]}}